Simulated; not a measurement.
{"formula": "Sr(OH)Cl", "space_group": "P6_3mc", "property": "orbital make-up of the electronic states", "method": {"name": "r²SCAN, with Löwdin's projections of the states", "program": "our DFT code", "known_error": "In our tests on 61 crystals, our DFT code and VASP agreed within 0.05 eV on a centre and 1 point on a share nine times in ten, but another choice of orbitals often changes a share by 10 to 60% of itself, and typically moves a centre by 0.1 eV, or by 0.3 for an early metal's d and 0.7 for a metal's p."}, "notes": ["Our DFT code projects the states on free atoms' orbitals, made orthogonal by Löwdin's method, and our own script averages over energy, so counts and shares are approximate.", "A shell's centre is the mean energy of the middle 80% of its filled states, over all its element's atoms, and its marks are the means around their 10% and 90% points. Its count includes its share of the bonds, so a formally empty shell has one too.", "What a shell has below the lowest energy that is counted, as in the 2s bands of N, O and F, is left out, so its count can be short.", "Energies are from the valence-band top, and states are counted down to −12 eV. A shell may have gaps between its marks, so its centre is a mean and needn't be a level. Weight in a distant band can pull a mark far out, and the centre too.", "The shares of the highest filled and the lowest empty state are means over any states that are degenerate with them. Those within 0.3 eV can differ, since a flatter band nearby can outweigh that state.", "The empty d shell of Sr is projected on for the shares, and not for the counts.", "The d shell of Sr is wide enough to take in part of the neighbours' states, so its weight in the filled states can be too high.", "The remaining notes are on the crystal's structure and ground state.", "The gap in r²SCAN is typically 20 to 30% too narrow, by our tests."], "caution": "Some of these results are doubtful; see the notes after them.", "values": {"filled_shells": {"O 2p": {"electrons_per_atom": 5.2, "centre_eV": -1.15, "lower_mark_eV": -3.9, "upper_mark_eV": 0.0}, "H 1s": {"electrons_per_atom": 0.3, "centre_eV": -3.9, "lower_mark_eV": -4.0, "upper_mark_eV": -3.8}, "Cl 3p": {"electrons_per_atom": 5.8, "centre_eV": -1.04, "lower_mark_eV": -1.6, "upper_mark_eV": -0.3}}, "shares_within_0.3_eV_of_the_valence_band_top_percent": {"O 2p": 71, "Cl 3p": 22, "Sr 4d": 5, "the rest": 2}, "shares_within_0.3_eV_of_the_conduction_band_bottom_percent": {"H 1s": 6, "O 2p": 2, "Sr 4d": 1, "Cl 3p": 1, "the rest": 90}, "shares_of_the_highest_filled_state_percent": {"O 2p": 77, "Cl 3p": 16, "Sr 4d": 5, "the rest": 2}, "shares_of_the_lowest_empty_state_percent": {"H 1s": 5, "O 2p": 1, "Sr 4d": 1, "the rest": 93}}, "structure": {"cell": {"a": 4.152, "c": 9.944}, "sites": [["Sr", "2b", "1/3", "2/3", 0], ["O", "2a", 0, 0, 0.066], ["H", "2a", 0, 0, 0.1631], ["Cl", "2b", "1/3", "2/3", 0.3124]], "relaxed_in": "r²SCAN", "starting_structure": "a calculated one from the Materials Project"}, "ground_state": {"method": "r²SCAN", "program": "our DFT code", "energy_above_hull_meV_per_atom": 0, "magnetic_order": "none"}, "notes_on_the_results": {"notes": ["The rest of the states lies in shells that aren't named, such as most elements' outer s, or in no orbital, as between the atoms. At the conduction-band bottom it is so large that the named shells are a poor description. Most metals' empty p shells aren't projected on, so their neighbours' counts and shares take in part of that weight."]}, "run_times": {"this_property": ["Our DFT code, r²SCAN single point with density of states, 2 runs (8 atoms, 147 k-points, 1,536-point k-mesh for the density of states): 8 to 9 s each on 16 vCPUs (AMD EPYC).", "Of these, the runs added for the analysis of the shells (methods run: r²SCAN) used 2.1 vCPU-minutes.", "Of these, the runs added for the analysis of the band edges (methods run: r²SCAN) used 2.4 vCPU-minutes.", "A calculation may also rest on runs that weren't added for it."]}}